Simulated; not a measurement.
{"series": "Core levels after adsorption of EtCOOH on monoclinic HfO₂(-111)", "what_changes": "how the surface is ended", "about": "These values are gathered from the members' own records, and the series may have further members that aren't given here. A pair of members is compared in the methods that have both. The methods disagree on it if two put it in opposite orders, each by more than any stated margin, and it's otherwise too close to tell if one is within that margin. Signs are counted likewise. A percentage is null where the mean size is within the margin. Agreement between methods doesn't show that they're right.", "quantities": [{"quantity": "O 1s binding energy from the clean face's vacuum level, in eV", "methods_and_checks": ["Plane-wave PAW DFT in VASP 6.6.1, as the difference of total energies with and without a core hole, corrected on a surface for the hole's periodic images. Each functional takes the same structure, which r²SCAN+rVV10 in our DFT code relaxed, mostly from a learned potential's proposal. Each element's binding energies are tied to one measured line, so the functionals' agreement on their size shows little, and it's their changes between members that test them. The runs have a frozen core, and on our test molecules r²SCAN's 2p shifts of Al, Si, P and S were on average 6 to 7% larger than all-electron PySCF's, by up to 0.6 eV, and some metals' were off by as large a share or more. A small shift whose initial- and final-state parts nearly cancel can be off by a larger one. A member with unlike atoms of an element gives the sort that its note names. Unless the quantity names an element, that atom can be of another element from one member to the next, as the one that binds comes first. Outside metals each face has its own zero, its vacuum level, so a change of binding energy between faces includes that of their potentials, and spectra wouldn't show it as it stands. Members can differ in their site and coverage, and their own records have the known errors."], "members": [{"member": "bare monoclinic HfO₂(-111)", "note": "1s of O in EtCOOH, bonded to C, and to Hf of the surface; its sort is unchecked against measurements", "r²SCAN": 536.42, "HSE06": 536.37, "PBEsol": 536.52}, {"member": "fluorinated monoclinic HfO₂(-111), with 18.3 F per nm²", "note": "1s of O in EtCOOH, bonded to C, and to Hf of the surface; its sort is unchecked against measurements", "r²SCAN": 539.21, "HSE06": 539.25, "PBEsol": 539.17}, {"member": "hydroxylated monoclinic HfO₂(-111), with 2.3 terminal OH and 2.3 bridging OH per nm²", "note": "1s of O in EtCOOH, bonded to C, and to Hf of the surface; its sort is unchecked against measurements", "r²SCAN": 537.46, "HSE06": 537.43, "PBEsol": 537.47}], "agreement": {"margin": 0.1, "all methods": {"on_each_member's_sign": {"agree": 3, "disagree": 0}, "on_each_pair's_order": {"agree": 3, "disagree": 0}}, "HSE06 against r²SCAN": {"on_each_member's_sign": {"agree": 3, "disagree": 0}, "on_each_pair's_order": {"agree": 3, "disagree": 0}, "mean_difference": -0.0133, "mean_absolute_difference_as_percent_of_the_mean_size": 0.0, "mean_absolute_difference_in_changes_between_members_as_percent_of_their_mean_size": 3.2}, "PBEsol against r²SCAN": {"on_each_member's_sign": {"agree": 3, "disagree": 0}, "on_each_pair's_order": {"agree": 3, "disagree": 0}, "mean_difference": 0.0233, "mean_absolute_difference_as_percent_of_the_mean_size": 0.0, "mean_absolute_difference_in_changes_between_members_as_percent_of_their_mean_size": 5.0}}}, {"quantity": "shift from free EtCOOH's O bonded to C, in eV", "methods_and_checks": ["Plane-wave PAW DFT in VASP 6.6.1, as the difference of total energies with and without a core hole, corrected on a surface for the hole's periodic images. Each functional takes the same structure, which r²SCAN+rVV10 in our DFT code relaxed, mostly from a learned potential's proposal. Each element's binding energies are tied to one measured line, so the functionals' agreement on their size shows little, and it's their changes between members that test them. The runs have a frozen core, and on our test molecules r²SCAN's 2p shifts of Al, Si, P and S were on average 6 to 7% larger than all-electron PySCF's, by up to 0.6 eV, and some metals' were off by as large a share or more. A small shift whose initial- and final-state parts nearly cancel can be off by a larger one. A member with unlike atoms of an element gives the sort that its note names. Unless the quantity names an element, that atom can be of another element from one member to the next, as the one that binds comes first. Outside metals each face has its own zero, its vacuum level, so a change of binding energy between faces includes that of their potentials, and spectra wouldn't show it as it stands. Members can differ in their site and coverage, and their own records have the known errors."], "members": [{"member": "bare monoclinic HfO₂(-111)", "note": "1s of O in EtCOOH, bonded to C, and to Hf of the surface; counted from free EtCOOH's O bonded to C; its sort is unchecked against measurements", "HSE06": -1.69, "PBEsol": -1.6}, {"member": "fluorinated monoclinic HfO₂(-111), with 18.3 F per nm²", "note": "1s of O in EtCOOH, bonded to C, and to Hf of the surface; counted from free EtCOOH's O bonded to C; its sort is unchecked against measurements", "r²SCAN": 1.16, "HSE06": 1.19, "PBEsol": 1.04}, {"member": "hydroxylated monoclinic HfO₂(-111), with 2.3 terminal OH and 2.3 bridging OH per nm²", "note": "1s of O in EtCOOH, bonded to C, and to Hf of the surface; counted from free EtCOOH's O bonded to C; its sort is unchecked against measurements", "r²SCAN": -0.6, "HSE06": -0.63, "PBEsol": -0.66}]}, {"quantity": "C 1s binding energy from the clean face's vacuum level, in eV", "methods_and_checks": ["Plane-wave PAW DFT in VASP 6.6.1, as the difference of total energies with and without a core hole, corrected on a surface for the hole's periodic images. Each functional takes the same structure, which r²SCAN+rVV10 in our DFT code relaxed, mostly from a learned potential's proposal. Each element's binding energies are tied to one measured line, so the functionals' agreement on their size shows little, and it's their changes between members that test them. The runs have a frozen core, and on our test molecules r²SCAN's 2p shifts of Al, Si, P and S were on average 6 to 7% larger than all-electron PySCF's, by up to 0.6 eV, and some metals' were off by as large a share or more. A small shift whose initial- and final-state parts nearly cancel can be off by a larger one. A member with unlike atoms of an element gives the sort that its note names. Unless the quantity names an element, that atom can be of another element from one member to the next, as the one that binds comes first. Outside metals each face has its own zero, its vacuum level, so a change of binding energy between faces includes that of their potentials, and spectra wouldn't show it as it stands. Members can differ in their site and coverage, and their own records have the known errors."], "members": [{"member": "bare monoclinic HfO₂(-111)", "note": "1s of C in EtCOOH, bonded to 2 O and C, and to O of the surface; its sort is unchecked against measurements", "r²SCAN": 294.27, "HSE06": 294.46, "PBEsol": 294.21}, {"member": "fluorinated monoclinic HfO₂(-111), with 18.3 F per nm²", "note": "1s of C in EtCOOH, bonded to 2 O and C; its own record has a doubt; its sort is unchecked against measurements. Its energy was slow to settle, probably as electrons drifted into a level that the hole pulls down, so every functional's value may include some or all of that transfer.", "HSE06": 296.36, "PBEsol": 295.79}, {"member": "hydroxylated monoclinic HfO₂(-111), with 2.3 terminal OH and 2.3 bridging OH per nm²", "note": "1s of C in EtCOOH, bonded to 2 O and C; its own record has a doubt; its sort is unchecked against measurements. Its energy was slow to settle, probably as electrons drifted into a level that the hole pulls down, so every functional's value may include some or all of that transfer.", "HSE06": 294.51, "PBEsol": 293.99}]}, {"quantity": "shift from free EtCOOH's C bonded to 2 O and C, in eV", "methods_and_checks": ["Plane-wave PAW DFT in VASP 6.6.1, as the difference of total energies with and without a core hole, corrected on a surface for the hole's periodic images. Each functional takes the same structure, which r²SCAN+rVV10 in our DFT code relaxed, mostly from a learned potential's proposal. Each element's binding energies are tied to one measured line, so the functionals' agreement on their size shows little, and it's their changes between members that test them. The runs have a frozen core, and on our test molecules r²SCAN's 2p shifts of Al, Si, P and S were on average 6 to 7% larger than all-electron PySCF's, by up to 0.6 eV, and some metals' were off by as large a share or more. A small shift whose initial- and final-state parts nearly cancel can be off by a larger one. A member with unlike atoms of an element gives the sort that its note names. Unless the quantity names an element, that atom can be of another element from one member to the next, as the one that binds comes first. Outside metals each face has its own zero, its vacuum level, so a change of binding energy between faces includes that of their potentials, and spectra wouldn't show it as it stands. Members can differ in their site and coverage, and their own records have the known errors."], "members": [{"member": "bare monoclinic HfO₂(-111)", "note": "1s of C in EtCOOH, bonded to 2 O and C, and to O of the surface; counted from free EtCOOH's C bonded to 2 O and C; its sort is unchecked against measurements", "r²SCAN": -0.7, "HSE06": -0.73, "PBEsol": -0.66}, {"member": "fluorinated monoclinic HfO₂(-111), with 18.3 F per nm²", "note": "1s of C in EtCOOH, bonded to 2 O and C; counted from free EtCOOH's C bonded to 2 O and C; its own record has a doubt; its sort is unchecked against measurements. Its energy was slow to settle, probably as electrons drifted into a level that the hole pulls down, so every functional's value may include some or all of that transfer.", "HSE06": 1.16, "PBEsol": 0.92}, {"member": "hydroxylated monoclinic HfO₂(-111), with 2.3 terminal OH and 2.3 bridging OH per nm²", "note": "1s of C in EtCOOH, bonded to 2 O and C; counted from free EtCOOH's C bonded to 2 O and C; its own record has a doubt; its sort is unchecked against measurements. Its energy was slow to settle, probably as electrons drifted into a level that the hole pulls down, so every functional's value may include some or all of that transfer.", "HSE06": -0.68, "PBEsol": -0.89}]}, {"quantity": "shift from free EtCOOH's O bonded to H and C, in eV", "methods_and_checks": ["Plane-wave PAW DFT in VASP 6.6.1, as the difference of total energies with and without a core hole, corrected on a surface for the hole's periodic images. Each functional takes the same structure, which r²SCAN+rVV10 in our DFT code relaxed, mostly from a learned potential's proposal. Each element's binding energies are tied to one measured line, so the functionals' agreement on their size shows little, and it's their changes between members that test them. The runs have a frozen core, and on our test molecules r²SCAN's 2p shifts of Al, Si, P and S were on average 6 to 7% larger than all-electron PySCF's, by up to 0.6 eV, and some metals' were off by as large a share or more. A small shift whose initial- and final-state parts nearly cancel can be off by a larger one. A member with unlike atoms of an element gives the sort that its note names. Unless the quantity names an element, that atom can be of another element from one member to the next, as the one that binds comes first. Outside metals each face has its own zero, its vacuum level, so a change of binding energy between faces includes that of their potentials, and spectra wouldn't show it as it stands. Members can differ in their site and coverage, and their own records have the known errors."], "members": [{"member": "bare monoclinic HfO₂(-111)", "note": "1s of O in EtCOOH, bonded to H and C, and to Hf of the surface; counted from free EtCOOH's O bonded to H and C; its sort is unchecked against measurements", "r²SCAN": -2.3, "HSE06": -2.3, "PBEsol": -2.25}, {"member": "fluorinated monoclinic HfO₂(-111), with 18.3 F per nm²", "note": "1s of O in EtCOOH, bonded to H and C; counted from free EtCOOH's O bonded to H and C; its sort is unchecked against measurements", "r²SCAN": 0.41, "HSE06": 0.46, "PBEsol": 0.31}, {"member": "hydroxylated monoclinic HfO₂(-111), with 2.3 terminal OH and 2.3 bridging OH per nm²", "note": "1s of O in EtCOOH, bonded to H and C; counted from free EtCOOH's O bonded to H and C; its sort is unchecked against measurements", "r²SCAN": -1.82, "HSE06": -1.83, "PBEsol": -1.86}], "agreement": {"margin": 0.1, "all methods": {"on_each_member's_sign": {"agree": 3, "disagree": 0}, "on_each_pair's_order": {"agree": 3, "disagree": 0}}, "HSE06 against r²SCAN": {"on_each_member's_sign": {"agree": 3, "disagree": 0}, "on_each_pair's_order": {"agree": 3, "disagree": 0}, "mean_difference": 0.0133, "mean_absolute_difference_as_percent_of_the_mean_size": 1.3, "mean_absolute_difference_in_changes_between_members_as_percent_of_their_mean_size": 2.2}, "PBEsol against r²SCAN": {"on_each_member's_sign": {"agree": 3, "disagree": 0}, "on_each_pair's_order": {"agree": 3, "disagree": 0}, "mean_difference": -0.03, "mean_absolute_difference_as_percent_of_the_mean_size": 4.2, "mean_absolute_difference_in_changes_between_members_as_percent_of_their_mean_size": 5.5}}}, {"quantity": "shift from free EtCOOH's C bonded to 2 H and 2 C, in eV", "methods_and_checks": ["Plane-wave PAW DFT in VASP 6.6.1, as the difference of total energies with and without a core hole, corrected on a surface for the hole's periodic images. Each functional takes the same structure, which r²SCAN+rVV10 in our DFT code relaxed, mostly from a learned potential's proposal. Each element's binding energies are tied to one measured line, so the functionals' agreement on their size shows little, and it's their changes between members that test them. The runs have a frozen core, and on our test molecules r²SCAN's 2p shifts of Al, Si, P and S were on average 6 to 7% larger than all-electron PySCF's, by up to 0.6 eV, and some metals' were off by as large a share or more. A small shift whose initial- and final-state parts nearly cancel can be off by a larger one. A member with unlike atoms of an element gives the sort that its note names. Unless the quantity names an element, that atom can be of another element from one member to the next, as the one that binds comes first. Outside metals each face has its own zero, its vacuum level, so a change of binding energy between faces includes that of their potentials, and spectra wouldn't show it as it stands. Members can differ in their site and coverage, and their own records have the known errors."], "members": [{"member": "bare monoclinic HfO₂(-111)", "note": "1s of C in EtCOOH, bonded to 2 H and 2 C; counted from free EtCOOH's C bonded to 2 H and 2 C; its sort is unchecked against measurements", "r²SCAN": -1.38, "HSE06": -1.4, "PBEsol": -1.36}, {"member": "fluorinated monoclinic HfO₂(-111), with 18.3 F per nm²", "note": "1s of C in EtCOOH, bonded to 2 H and 2 C; counted from free EtCOOH's C bonded to 2 H and 2 C; its sort is unchecked against measurements", "r²SCAN": 0.26, "HSE06": 0.29, "PBEsol": 0.19}, {"member": "hydroxylated monoclinic HfO₂(-111), with 2.3 terminal OH and 2.3 bridging OH per nm²", "note": "1s of C in EtCOOH, bonded to 2 H and 2 C; counted from free EtCOOH's C bonded to 2 H and 2 C; its sort is unchecked against measurements", "r²SCAN": -0.64, "HSE06": -0.61, "PBEsol": -0.69}], "agreement": {"margin": 0.1, "all methods": {"on_each_member's_sign": {"agree": 3, "disagree": 0}, "on_each_pair's_order": {"agree": 3, "disagree": 0}}, "HSE06 against r²SCAN": {"on_each_member's_sign": {"agree": 3, "disagree": 0}, "on_each_pair's_order": {"agree": 3, "disagree": 0}, "mean_difference": 0.0133, "mean_absolute_difference_as_percent_of_the_mean_size": 3.5, "mean_absolute_difference_in_changes_between_members_as_percent_of_their_mean_size": 3.0}, "PBEsol against r²SCAN": {"on_each_member's_sign": {"agree": 3, "disagree": 0}, "on_each_pair's_order": {"agree": 3, "disagree": 0}, "mean_difference": -0.0333, "mean_absolute_difference_as_percent_of_the_mean_size": 6.1, "mean_absolute_difference_in_changes_between_members_as_percent_of_their_mean_size": 5.5}}}, {"quantity": "shift from free EtCOOH's C bonded to 3 H and C, in eV", "methods_and_checks": ["Plane-wave PAW DFT in VASP 6.6.1, as the difference of total energies with and without a core hole, corrected on a surface for the hole's periodic images. Each functional takes the same structure, which r²SCAN+rVV10 in our DFT code relaxed, mostly from a learned potential's proposal. Each element's binding energies are tied to one measured line, so the functionals' agreement on their size shows little, and it's their changes between members that test them. The runs have a frozen core, and on our test molecules r²SCAN's 2p shifts of Al, Si, P and S were on average 6 to 7% larger than all-electron PySCF's, by up to 0.6 eV, and some metals' were off by as large a share or more. A small shift whose initial- and final-state parts nearly cancel can be off by a larger one. A member with unlike atoms of an element gives the sort that its note names. Unless the quantity names an element, that atom can be of another element from one member to the next, as the one that binds comes first. Outside metals each face has its own zero, its vacuum level, so a change of binding energy between faces includes that of their potentials, and spectra wouldn't show it as it stands. Members can differ in their site and coverage, and their own records have the known errors."], "members": [{"member": "bare monoclinic HfO₂(-111)", "note": "1s of C in EtCOOH, bonded to 3 H and C; counted from free EtCOOH's C bonded to 3 H and C; its sort is unchecked against measurements", "r²SCAN": -1.1, "HSE06": -1.12, "PBEsol": -1.11}, {"member": "fluorinated monoclinic HfO₂(-111), with 18.3 F per nm²", "note": "1s of C in EtCOOH, bonded to 3 H and C; counted from free EtCOOH's C bonded to 3 H and C; its sort is unchecked against measurements", "r²SCAN": 0.05, "HSE06": 0.07, "PBEsol": -0.02}, {"member": "hydroxylated monoclinic HfO₂(-111), with 2.3 terminal OH and 2.3 bridging OH per nm²", "note": "1s of C in EtCOOH, bonded to 3 H and C; counted from free EtCOOH's C bonded to 3 H and C; its sort is unchecked against measurements", "r²SCAN": -0.56, "HSE06": -0.54, "PBEsol": -0.64}], "agreement": {"margin": 0.1, "all methods": {"on_each_member's_sign": {"agree": 2, "disagree": 0, "too_close_to_tell": 1}, "on_each_pair's_order": {"agree": 3, "disagree": 0}}, "HSE06 against r²SCAN": {"on_each_member's_sign": {"agree": 2, "disagree": 0, "too_close_to_tell": 1}, "on_each_pair's_order": {"agree": 3, "disagree": 0}, "mean_difference": 0.00667, "mean_absolute_difference_as_percent_of_the_mean_size": 3.5, "mean_absolute_difference_in_changes_between_members_as_percent_of_their_mean_size": 3.5}, "PBEsol against r²SCAN": {"on_each_member's_sign": {"agree": 2, "disagree": 0, "too_close_to_tell": 1}, "on_each_pair's_order": {"agree": 3, "disagree": 0}, "mean_difference": -0.0533, "mean_absolute_difference_as_percent_of_the_mean_size": 9.4, "mean_absolute_difference_in_changes_between_members_as_percent_of_their_mean_size": 6.1}}}, {"quantity": "shift from the substrate's own line, of a surface atom that the species has changed, in eV", "methods_and_checks": ["Plane-wave PAW DFT in VASP 6.6.1, as the difference of total energies with and without a core hole, corrected on a surface for the hole's periodic images. Each functional takes the same structure, which r²SCAN+rVV10 in our DFT code relaxed, mostly from a learned potential's proposal. Each element's binding energies are tied to one measured line, so the functionals' agreement on their size shows little, and it's their changes between members that test them. The runs have a frozen core, and on our test molecules r²SCAN's 2p shifts of Al, Si, P and S were on average 6 to 7% larger than all-electron PySCF's, by up to 0.6 eV, and some metals' were off by as large a share or more. A small shift whose initial- and final-state parts nearly cancel can be off by a larger one. A member with unlike atoms of an element gives the sort that its note names. Unless the quantity names an element, that atom can be of another element from one member to the next, as the one that binds comes first. Outside metals each face has its own zero, its vacuum level, so a change of binding energy between faces includes that of their potentials, and spectra wouldn't show it as it stands. Members can differ in their site and coverage, and their own records have the known errors."], "members": [{"member": "bare monoclinic HfO₂(-111)", "note": "4f7/2 of surface Hf bonded to 5 O, and to O of the species; its sort is unchecked against measurements", "r²SCAN": -0.1, "HSE06": -0.08, "PBEsol": -0.09}, {"member": "fluorinated monoclinic HfO₂(-111), with 18.3 F per nm²", "note": "4f7/2 of surface Hf bonded to 3 O and 4 F, and to O of the species; its sort is unchecked against measurements", "HSE06": 1.12, "PBEsol": 1.01}, {"member": "hydroxylated monoclinic HfO₂(-111), with 2.3 terminal OH and 2.3 bridging OH per nm²", "note": "4f7/2 of surface Hf bonded to 6 O, and to O of the species; its sort is unchecked against measurements", "r²SCAN": 0.2, "HSE06": 0.22, "PBEsol": 0.19}]}]}